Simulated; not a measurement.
{"conductor": "ZrN (rock salt)", "space_group": "Fm-3m (225)", "shape": "a free-standing wire along [100]", "atoms_in_the_bare_cut's_repeat": "Zr3N3", "nominal_diameter_nm_at_r²SCAN's_lattice": 0.45, "series": ["The wires of ZrN (rock salt) along [100]"], "about": "The ballistic conductance counts the channels that are open along the current, with the atoms at rest. It's the most that this perfect periodic structure could pass, with ideal contacts, and isn't a resistivity: a real line conducts far less once it's longer than a mean free path, and roughness can scatter its surface's states most.", "method": "Plane-wave PAW DFT in VASP, in r²SCAN, PBEsol, RPBE and PBEsol+SOC, at 450 eV, with the datasets N and Zr_sv, about 11 Å of vacuum and no dipole correction. The structure is r²SCAN's, and in PBEsol and RPBE it's scaled evenly to that method's own bulk volume, without being relaxed again. PBEsol+SOC adds spin–orbit coupling to PBEsol's converged potential from a run with no spin, without further self-consistency. The self-consistent run, which gives the work function, has a Gaussian smearing of 0.06 eV, and k-points that span 60 Å or more. In its fixed potential we took the bands and their slopes at 68 k-points in r²SCAN, on a mesh that is 7 times as fine near the Fermi level. Our own script then continued each level linearly across its cell of that mesh, found the chemical potential at 300 K, and averaged the number of open channels over the electrons' energies. The bulk's values are calculated likewise, along the same direction. The nominal diameter and cross-section are those of a cylinder that holds the conductor's atoms at the bulk's mean volume for an atom. The excess energy is at 0 K, over as much of the bulk crystal as its atoms make. 1 fΩ m² is 10⁻¹⁵ Ω m², and one quantum is 77.5 µS.", "structure_found_by": "Of the round cuts of about this diameter through the crystal, we took the one that breaks the fewest bonds for its girth and keeps near the formula, by a count of bonds and not by DFT. It keeps r²SCAN's bulk lattice along its axis, in the shortest repeat. PBEsol relaxed all its atoms, both as cut and from a shaken start with no symmetry. The shaken one ended 0.020 eV lower, and r²SCAN then relaxed that. Longer repeats and other packings weren't searched, so it needn't be the lowest form, and a real wire might reconstruct or break up. r²SCAN's relaxation has 0.1 eV of smearing, and k-points that span 80 Å or more. With those it also tried a start with parallel moments and one with mixed signs. No moment of 0.1 μB stayed that lowers the cell by 3 meV. r²SCAN's final run at that structure had no spin and a conductance along [100] of 0.695 per fΩ m². Another start ended 7 meV lower, with a largest moment of 0.01 μB and a conductance along [100] of 0.69 per fΩ m². On k-points that span 150 Å, a new start gained 10.9 meV at best. We then relaxed it once more, from that other start, with those k-points and the final run's smearing, and with each stage taking the last one's density. It then lay 14 meV below the first of those two states. The results are all at this last structure, where the other methods have no spin, unless a start from r²SCAN's moments, scaled up, ended over 3 meV lower, and a gain of under 30 meV held on denser k-points (PBEsol+SOC had no such start). Another magnetic order may be lower still.", "tests": "Our sums gave free electrons' exact conductance within 1% in one, two and three dimensions, but they can miscount at a node or a small gap, usually upwards, unless the mesh there is very fine. Several metals' bulk conductances are within about 1% of those that a second code, our DFT code, gave by another method, and CoSi's and CuAl2's within 3%. A finer mesh moved most tested bulks' by at most about 1%. In six wires, of Cu, Ru, Mo, NiAl, CoSi and NbAs, a cutoff of 600 eV, 5 Å more vacuum or denser k-points in the self-consistent run moved r²SCAN's conductance by at most 1.3%, its excess energy by 0.2% and its work function by 0.09 eV (2%). Two other settings matter more. ", "lab_check": "The conductance hasn't been checked against measurements. The work functions missed our check, on 24 clean faces of ten elements, in films of 1.5 nm or more, against Derry, Kern and Worth's recommended values (as arXiv:1902.07811 quotes them). On average r²SCAN's were 0.28 eV (5.9%) off, PBEsol's 0.20 eV (4.2%) and RPBE's 0.41 eV (8.7%), mostly too low, where our mark was 5%. Their changes between faces were 38 to 43% off, against a mark of 35%, though about 89% had the right sign.", "doubts": ["Some of these results are doubtful; see the notes after them."], "results": {"r²SCAN": {"ballistic_conductance_along": {"[100]": {"in_quanta_of_2e2_over_h": 1.46, "per_area_of_the_cross_section_per_fOhm_m2": 0.717, "the_bulk's_per_fOhm_m2": 1.05, "over_the_bulk's": 0.683, "quanta_with_the_chemical_potential_shifted_by_eV": {"-0.2": 1.0, "-0.1": 1.09, "+0.1": 1.5, "+0.2": 1.49}, "percent_in_the_up_spin": 66, "conductivity_over_the_bulk's_if_all_states_had_one_lifetime": 0.311}}, "density_of_states_at_the_chemical_potential_per_eV_and_atom_of_the_conductor": 0.577, "the_bulk's_density_of_states": 0.323, "work_function_eV": 2.62, "excess_energy_eV_per_atom": 1.615, "excess_energy_per_nominal_surface_J_m2": 2.41, "moments_in_the_atoms'_spheres_muB": {"least": -0.01, "most": 0.07, "sum": 0.16}}, "PBEsol": {"lengths_scaled_by": 0.9931, "ballistic_conductance_along": {"[100]": {"in_quanta_of_2e2_over_h": 1.4, "per_area_of_the_cross_section_per_fOhm_m2": 0.697, "the_bulk's_per_fOhm_m2": 1.06, "over_the_bulk's": 0.658, "quanta_with_the_chemical_potential_shifted_by_eV": {"-0.2": 1.0, "-0.1": 1.03, "+0.1": 1.67, "+0.2": 1.97}, "percent_in_the_up_spin": 64, "conductivity_over_the_bulk's_if_all_states_had_one_lifetime": 0.337}}, "density_of_states_at_the_chemical_potential_per_eV_and_atom_of_the_conductor": 0.655, "the_bulk's_density_of_states": 0.324, "work_function_eV": 2.74, "excess_energy_eV_per_atom": 1.691, "excess_energy_per_nominal_surface_J_m2": 2.56, "moments_in_the_atoms'_spheres_muB": {"least": 0.0, "most": 0.03, "sum": 0.06}, "another_state_of_the_spins": {"from": "a run with no spin, so the values above are from larger starting moments", "moments_muB": "none", "check": "With k-points that span 150 Å, starting from larger moments lowered the cell by 5.52 meV at best, perhaps in another state. That is over 3 meV, so the lower state is taken.", "conductance_per_area_per_fOhm_m2": {"[100]": 0.72}}}, "RPBE": {"lengths_scaled_by": 1.0071, "ballistic_conductance_along": {"[100]": {"in_quanta_of_2e2_over_h": 1.47, "per_area_of_the_cross_section_per_fOhm_m2": 0.715, "the_bulk's_per_fOhm_m2": 1.03, "over_the_bulk's": 0.694, "quanta_with_the_chemical_potential_shifted_by_eV": {"-0.2": 1.0, "-0.1": 1.02, "+0.1": 1.98, "+0.2": 2.0}, "conductivity_over_the_bulk's_if_all_states_had_one_lifetime": 0.324}}, "density_of_states_at_the_chemical_potential_per_eV_and_atom_of_the_conductor": 0.978, "the_bulk's_density_of_states": 0.344, "work_function_eV": 2.54, "excess_energy_eV_per_atom": 1.329, "excess_energy_per_nominal_surface_J_m2": 1.95}, "PBEsol+SOC": {"lengths_scaled_by": 0.9931, "ballistic_conductance_along": {"[100]": {"in_quanta_of_2e2_over_h": 1.44, "per_area_of_the_cross_section_per_fOhm_m2": 0.72, "the_bulk's_per_fOhm_m2": 1.05, "over_the_bulk's": 0.684, "quanta_with_the_chemical_potential_shifted_by_eV": {"-0.2": 1.0, "-0.1": 1.02, "+0.1": 1.98, "+0.2": 2.01}, "conductivity_over_the_bulk's_if_all_states_had_one_lifetime": 0.346}}, "density_of_states_at_the_chemical_potential_per_eV_and_atom_of_the_conductor": 0.924, "the_bulk's_density_of_states": 0.324}}, "agreement_on_the_conductance_per_area": {"[100]": {"range_across_methods_as_percent_of_their_mean": 3, "it_is": "below the bulk's in every method"}}, "inside_the_wire": {"about": "In r²SCAN. The shares of the conductance along [100] weigh each state by its projections on the atoms' spheres, which favour d orbitals.", "a_bond_joins_atoms_of_the_ideal_cut_within_A": 2.75, "percent_of_the_bulk's_bonds_lost": 44, "mean_change_in_a_bond's_length_percent": -3.9, "widest_distance_across_between_nuclei_A": 3.3, "percent_of_atoms_that_lost_a_bond": 100, "percent_of_the_conductance_on_those": 100}, "structure_in_r²SCAN": {"repeat_A": [[4.5823, 0.0, 0.0]], "currents'_directions": {"[100]": [1.0, 0.0, 0.0]}, "atoms_A": [["Zr", 0.021, 2.754, 6.186], ["N", 2.297, 2.692, 6.185], ["Zr", 2.375, 4.201, 4.751], ["N", -0.082, 3.936, 4.571], ["Zr", 2.374, 4.153, 7.666], ["N", -0.08, 3.883, 7.837]]}, "notes_on_the_results": {"doubts": ["It has moments in r²SCAN, unlike the bulk in these runs. r²SCAN tends to overestimate a metal's moments, so they may be too large or spurious.", "Only r²SCAN's and PBEsol's values are of a state with spin, as the other methods' final runs have none, which is part of their spread.", "In r²SCAN two starts ended in different states of the spins, and this is the lowest that we found.", "PBEsol's state has some spin, which PBEsol+SOC leaves out, so their difference needn't have the size, or even the sign, of spin–orbit coupling's own effect.", "In PBEsol two starts ended in different states of the spins. "]}, "run_times": ["r²SCAN relaxation of a bulk crystal, in VASP, 2 runs (2 atoms): 19 to 39 s each on 16 vCPUs (AMD EPYC, Intel Xeon).", "r²SCAN bands of a bulk crystal, in VASP (2 atoms): 324 s on 16 vCPUs (Intel Xeon).", "PBEsol relaxation of a bulk crystal, in VASP, 2 runs (2 atoms): 15 to 22 s each on 16 vCPUs (AMD EPYC).", "PBEsol bands of a bulk crystal, in VASP (2 atoms): 155 s on 16 vCPUs (AMD EPYC).", "RPBE relaxation of a bulk crystal, in VASP, 2 runs (2 atoms): 8 to 14 s each on 16 vCPUs (AMD EPYC, Intel Xeon).", "RPBE bands of a bulk crystal, in VASP (2 atoms): 183 s on 16 vCPUs (Intel Xeon).", "PBEsol bands with spin–orbit coupling of a bulk crystal, in VASP (2 atoms): 1,030 s on 16 vCPUs (AMD EPYC).", "PBEsol relaxation of a wire, in VASP, 2 runs (6 atoms): 67 to 204 s each on 16 vCPUs (AMD EPYC).", "r²SCAN relaxation of a wire, in VASP (6 atoms): 118 s on 16 vCPUs (AMD EPYC).", "r²SCAN single point of a wire, in VASP, 8 runs (6 atoms): 71 to 566 s each on 16 vCPUs (AMD EPYC, Intel Xeon).", "r²SCAN bands of a wire, in VASP, 2 runs (6 atoms): 382 to 745 s each on 16 vCPUs (AMD EPYC, Intel Xeon).", "single point or bands in VASP, with no result: 5,994 s on 16 vCPUs (Intel Xeon).", "r²SCAN single point of a bulk crystal, in VASP (2 atoms): 51 s on 16 vCPUs (AMD EPYC).", "PBEsol bands of a wire, in VASP, 3 runs (6 atoms): 129 to 483 s each on 16 vCPUs (AMD EPYC).", "PBEsol single point of a bulk crystal, in VASP (2 atoms): 50 s on 16 vCPUs (AMD EPYC).", "RPBE bands of a wire, in VASP, 2 runs (6 atoms): 156 to 276 s each on 16 vCPUs (Intel Xeon).", "RPBE single point of a bulk crystal, in VASP (2 atoms): 72 s on 16 vCPUs (AMD EPYC).", "PBEsol bands with spin–orbit coupling of a wire, in VASP, 2 runs (6 atoms): 747 to 750 s each on 16 vCPUs (AMD EPYC).", "r²SCAN relaxation and then bands of a wire, in VASP (6 atoms): 1,943 s on 16 vCPUs (AMD EPYC).", "PBEsol single point of a wire, in VASP, 4 runs (6 atoms): 52 to 183 s each on 16 vCPUs (AMD EPYC, Intel Xeon).", "RPBE single point of a wire, in VASP (6 atoms): 79 s on 16 vCPUs (AMD EPYC)."]}